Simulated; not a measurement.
{"formula": "Ac2H4Te", "space_group": "R-3m", "property": "effective masses", "method": {"name": "r²SCAN without spin–orbit coupling or phonons, as the bare bands' conductivity masses, averaged over each edge's carriers at 300 K", "program": "The DFT code and BoltzTraP2 26.3.1", "known_error": "In our tests against HSE06 with spin–orbit coupling, r²SCAN's mean masses were 8% off for the electrons of 12 semiconductors and 13% off for the holes of nine, which were mostly too light."}, "notes": ["A carrier's mass is the harmonic mean over directions.", "The distance to the next band is the least at one k-point, among the states within 0.1 eV of the edge.", "Spin–orbit coupling on its heavy atoms can change the masses markedly.", "Coordinates of k are in the reciprocal axes of the conventional cell.", "The remaining notes are on the crystal's structure and ground state.", "The gap in r²SCAN is typically 20 to 30% too narrow, by our tests.", "With spin–orbit coupling a gap in r²SCAN is usually too narrow, so it needn't be nearer the real one than the gap without."], "structure": {"cell": {"a": 4.3, "c": 24.753}, "sites": [["Ac", "6c", 0, 0, 0.2392], ["H", "6c", 0, 0, 0.1367], ["H", "6c", 0, 0, 0.4354], ["Te", "3a", 0, 0, 0]], "relaxed_in": "r²SCAN", "starting_structure": "a calculated one from the Alexandria database"}, "values": {"electron_mass_mₑ": 1.1, "electron_masses_by_direction_mₑ": {"in the ab plane": 0.84, "along c": 3.6}, "electron_density_of_states_mass_mₑ": 3.7, "effective_density_of_conduction_states_at_300_K_per_cm3": 1.8e+20, "conduction_bottom_at": "near k = (0.32, 0.34, 1.02)", "distance_to_the_next_conduction_band_eV": 1.03, "hole_mass_mₑ": 1.1, "hole_masses_by_direction_mₑ": {"in the ab plane": 0.94, "along c": 1.5}, "hole_density_of_states_mass_mₑ": 2.7, "effective_density_of_valence_states_at_300_K_per_cm3": 1.1e+20, "valence_top_at": "near k = (0, 0.07, 1.45)", "distance_to_the_next_valence_band_eV": 0.0}, "ground_state": {"method": "r²SCAN", "program": "dft", "energy_above_hull_meV_per_atom": 0, "magnetic_order": "none"}, "run_times": {"this_property": ["r²SCAN single point with band energies, 3 runs (7 atoms, 81 k-points): from 4 s (bands at 2 k-points) to 7 s (bands at 50 k-points) on 4 vCPUs (AMD EPYC), summing to 17 s.", "r²SCAN single point with band energies, 4 runs (7 atoms, 81 k-points): from 6 s (bands at 263 k-points) to 13 s (bands at 320 k-points) on 16 vCPUs, summing to 33 s.", "BoltzTraP2, band interpolation and Boltzmann transport (7 atoms, 6 bands, 585 irreducible k-points): 27 s on 4 vCPUs (AMD EPYC).", "Together these used 12 vCPU-minutes."]}}